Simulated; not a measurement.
{"formula": "Ba3Zr2MoO9", "space_group": "C2/m", "property": "surface energy and band edges", "of": {"face": "(1 0 0)", "termination": "half a plane of O, with BaZrO at 0.84 Å beneath it as cut"}, "method": {"name": "r²SCAN+U (U = 2.7 eV on Mo) on a slab, with HSE06 for the band edges that are marked so", "program": "dft", "known_error": "Magnets with a gap are untested, and on ten faces of other crystals ionisation energies were on average 0.8 eV too low in r²SCAN and 0.4 eV off in HSE06, and up to 1.7 and 1.1 too low. No slab in those tests had a U."}, "notes": ["The slab was started in the crystal's magnetic order, and no other was tried at the face.", "The band edges are the crystal's own, and leave out the face's states in the gap.", "The moments are sizes, for each element's outermost atoms, however deep those lie. Each is within a sphere whose radius is about 0.4 of its atom's shortest bond, so a change in that bond at the face changes the value by that alone.", "The cut leaves half of one plane on each side, and a face that ends in a whole plane can have very different values.", "The cut breaks 23.6 Ba–O (2.89 to 2.97 Å) and 9.4 Zr–O (2.07 to 2.08 Å) bonds per nm², for the two new faces together.", "The slab is bare and stoichiometric. A learned potential (PET-OMat) chose its cut and starting positions, from which r²SCAN+U relaxed it, with its middle held. A reconstruction may have been missed.", "The remaining notes are on the crystal's structure and ground state.", "The gap in r²SCAN+U may be too narrow, but a U on Mo or W can also open a gap in a crystal that is really a metal.", "r²SCAN+U can choose the wrong magnetic order, or give one to a crystal that really has none.", "With a U, an order of the d orbitals can distort a crystal far more than it really does."], "caution": "Some of these results are doubtful; see the notes after them.", "values": {"surface_energy_J_per_m2": 1.5, "ionisation_energy_eV": 4.88, "electron_affinity_eV": 3.85, "ionisation_energy_hse06_eV": 4.82, "electron_affinity_hse06_eV": 3.65, "gap_at_face_eV": 0.62, "filled_surface_states_above_valence_top_eV": 0.4, "tensile_surface_stress_averaged_over_directions_N_per_m": -0.2, "outer_atoms_move_out_from_slab_middle_A": {"O": 0.33}, "moment_within_spheres_of_topmost_atoms_μB": {"Mo": 0.95}, "their_moment_within_spheres_in_the_crystal_μB": {"Mo": 1.08}}, "structure": {"cell": {"a": 10.247, "b": 5.866, "c": 7.218, "beta": 90.68}, "sites": [["Ba", "2a", 0, 0, 0], ["Ba", "4i", 0.3328, 0, 0.6645], ["Zr", "4i", 0.3329, 0, 0.1695], ["Mo", "2c", 0, 0, 0.5], ["O", "2b", 0, 0.5, 0], ["O", "4e", 0.25, 0.25, 0], ["O", "4i", 0.169, 0, 0.3353], ["O", "8j", 0.0794, 0.2444, 0.6632]], "relaxed_in": "r²SCAN+U (U = 2.7 eV on Mo)", "starting_structure": "a calculated one from the Alexandria database", "slab": {"atoms": 90, "thickness_A": 15.4, "surface_cell": {"a": 5.87, "b": 14.44, "gamma": 90.0}}}, "ground_state": {"method": "r²SCAN+U", "program": "dft", "energy_above_hull_meV_per_atom": 1, "magnetic_order": "antiferromagnetic"}, "notes_on_the_results": {"notes": ["Relaxing moves O atoms by up to 1.5 Å, so the values are of a face that has rearranged, and may no longer end as it was cut.", "In HSE06 the crystal and the slab may have their open shells in different states, so its band edges are less sure.", "In the slab's middle, the orbitals that have a U started from the crystal's own filling. Near its faces they went on from a thinner slab's, which had started from that too. The free atoms were slightly shaken. Some or all of the outer Mo ions ended in another filling than the crystal's. The outer ions' other fillings weren't searched, and one may lie lower.", "The remaining notes are on the crystal's structure and ground state.", "The crystal's relaxation began in space group P-3m1 with 15 atoms in the primitive cell, and didn't keep that symmetry."]}, "run_times": {"this_property": ["The learned potential PET-OMat, first guess at the structure, which DFT may not use (30 atoms): 11 s on 4 vCPUs (AMD EPYC).", "The learned potential PET-OMat, screening and relaxations of candidate slabs, 4 runs: from 1.8 min (at most 96 atoms, 1 face) to 4.7 min (at most 200 atoms, 6 faces) on 16 vCPUs, summing to 11 min.", "r²SCAN+U single point, 17 runs (spin-polarised): from 23 s (30 atoms, 32 k-points) to 9.0 min (90 atoms, 16 k-points, cell with vacuum) on 16 vCPUs, summing to 44 min.", "r²SCAN+U single point (90 atoms, 60 k-points, spin-polarised, cell with vacuum): 34 min on 32 vCPUs (Intel Xeon).", "r²SCAN+U relaxation in a fixed cell, 10 runs (spin-polarised): from 1.8 min (30 atoms, 32 k-points, 6 steps) to 13 min (90 atoms, 12 k-points, cell with vacuum, 12 steps) on 16 vCPUs (Intel Xeon), summing to 62 min.", "r²SCAN+U single point with band energies, 3 runs (spin-polarised): from 16 s (30 atoms, 24 k-points, bands at 1 k-point) to 9.7 min (90 atoms, 10 k-points, bands at 22 k-points, cell with vacuum) on 16 vCPUs (Intel Xeon), summing to 19 min.", "HSE06 single point with band energies (30 atoms, 24 k-points, bands at 2 k-points, spin-polarised): 4.5 min on 16 vCPUs (Intel Xeon).", "HSE06 single point with band energies (30 atoms, 24 k-points, bands at 2 k-points, spin-polarised): 82 s on 32 vCPUs (Intel Xeon).", "PBEsol+U single point, 2 runs (30 atoms, 9 k-points, spin-polarised): 15 to 22 s each on 4 vCPUs (Intel Xeon).", "PBEsol+U search for the lowest filling of the orbitals (30 atoms, 9 k-points, spin-polarised, light settings): 1.8 min on 4 vCPUs (Intel Xeon).", "HSE06 single point (60 atoms, 6 k-points, spin-polarised, cell with vacuum): 6.6 h on 16 vCPUs (Intel Xeon).", "HSE06 single point (60 atoms, 6 k-points, spin-polarised, cell with vacuum): 2.3 h on 32 vCPUs (Intel Xeon).", "Together these used 237 vCPU-hours.", "These runs were for 3 cuts of its faces together."]}}